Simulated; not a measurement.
{"formula": "BiIrS", "space_group": "P2_13", "property": "electronic permittivity and Born charges", "method": {"name": "HSE06 perturbation theory, with the ions held, on the structure from r²SCAN", "program": "dft", "known_error": "In our tests of HSE06 on 19 crystals without moments, the electronic permittivity was typically 2% from the measured one, and at worst 35% too low."}, "notes": ["Those differ slightly, which adds to the error of any difference between the runs, and can by itself fail a check.", "The indices and the reflectance, at normal incidence, hold well below the gap and above the vibrations, and the polarisability is by Clausius and Mossotti's relation.", "Tensors have x along a and y in the plane of a and b, and a Born tensor is that of the atom at its site's listed position, with a row for each direction of the field.", "The structure's stability wasn't tested in HSE06.", "The values leave out spin–orbit coupling.", "The remaining notes are on the crystal's structure and ground state.", "Without spin–orbit coupling, the gap in r²SCAN of a compound of Pb, Bi or Po can be far wider than the real one, as it is in PbTe and Bi₂Te₃.", "With spin–orbit coupling a gap in r²SCAN is usually too narrow, so it needn't be nearer the real one than the gap without."], "caution": "Some of these results are doubtful; see the notes after them.", "values": {"electronic_permittivity": 17.0, "refractive_index": 4.13, "principal_refractive_indices": [4.126, 4.126, 4.126], "birefringence": 0.0, "reflectance_below_the_gap": 0.372, "electronic_polarisability_Å3_per_formula_unit": 11.9, "electronic_permittivity_tensor": [[17.0, 0, 0], [0, 17.0, 0], [0, 0, 17.0]], "born_charges_e": [{"site": "Bi", "mean": 3.7, "tensor": [[3.7, 0.16, 0.46], [0.46, 3.7, 0.16], [0.16, 0.46, 3.7]]}, {"site": "Ir", "mean": -3.47, "tensor": [[-3.47, -1.03, -0.83], [-0.83, -3.47, -1.03], [-1.03, -0.83, -3.47]]}, {"site": "S", "mean": -0.23, "tensor": [[-0.23, 0.78, -0.01], [-0.01, -0.23, 0.78], [0.78, -0.01, -0.23]]}]}, "structure": {"cell": {"a": 6.185}, "sites": [["Bi", "4a", 0.3711, 0.3711, 0.3711], ["Ir", "4a", 0.0217, 0.0217, 0.0217], ["S", "4a", 0.6175, 0.6175, 0.6175]], "relaxed_in": "r²SCAN", "starting_structure": "a calculated one from the Materials Project"}, "ground_state": {"method": "r²SCAN", "program": "dft", "energy_above_hull_meV_per_atom": 0, "magnetic_order": "none"}, "notes_on_the_results": {"notes": ["Where the gap without exact exchange is narrow or closed, as it is here, HSE06's electronic permittivity can be far off. In our test on PbS, as HSE06 relaxed it, it was 24% too low."]}, "run_times": {"this_property": ["HSE06 single point (12 atoms, 32 k-points): 21 s on 16 vCPUs (AMD EPYC).", "HSE06 DFPT permittivity and Born charges with their ground state (12 atoms, 32 k-points): 4.0 min on 16 vCPUs (AMD EPYC).", "HSE06 DFPT permittivity and Born charges with their ground state (12 atoms, 128 k-points, 360-point k-mesh for the field's response in a reduced basis, 2×2×2 k-mesh for the exact exchange in that response): 17 min on 32 vCPUs (AMD EPYC).", "r²SCAN DFPT permittivity and Born charges with their ground state (12 atoms, 32 k-points): 78 s on 4 vCPUs (AMD EPYC).", "r²SCAN DFPT permittivity and Born charges with their ground state (12 atoms, 5×5×5 k-mesh, 5×5×5 k-mesh for the density and further k-points of its own for the field's response): 15 s on 16 vCPUs (AMD EPYC).", "Together these used 10 vCPU-hours."]}}